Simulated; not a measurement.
{"formula": "CaIn2GaSn", "space_group": "Cmcm", "property": "Mössbauer parameters", "of": {"nucleus": "119Sn"}, "method": {"name": "r²SCAN", "program": "dft", "known_error": "In our tests its isomer shifts missed 27 measured ones by 0.12 mm/s on average, and its splittings were typically a quarter off, and too large for tin(II)."}, "notes": ["The parameters are for atoms at rest. Velocities are for the γ ray of 23.87 keV. The splitting has the sign of eQVzz, for the excited level's tabulated quadrupole moment Q of −132 mb (Stone, IAEA, INDC(NDS)-0833, 2021).", "The isomer shift is against CaSnO₃ or SnO₂, from the density at the nucleus by a straight line that is fitted to the measured shifts of 27 sites. How well it ranks similar crystals hasn't been tested.", "Spin–orbit coupling is left out, which can move the gradients at and beside In and Sn. In our tests it moved some heavy elements' by next to nothing, and Bi's in Bi₂Se₃ by over half.", "The remaining notes are on the crystal's structure and ground state.", "r²SCAN puts grey tin, the reference for Sn, about 0.1 eV per atom too far below white tin, the metal (against the real difference in Mehl et al., arXiv:2010.07168). So a metal's formation energy can be about 0.1 eV too high for each Sn atom, as our fit to measured intermetallics also finds, with a wide scatter. That changes its energy above the hull only where elemental Sn is a competing phase."], "values": {"sites": {"Sn": {"isomer_shift_mm_per_s": 2.38, "quadrupole_splitting_mm_per_s": -1.23, "Vzz_1e21_V_per_m2": 13.8, "asymmetry": 0.71, "Vzz_axis": "at 42° to its shortest bond (to In)"}}}, "structure": {"cell": {"a": 4.885, "b": 15.868, "c": 6.39}, "sites": [["Ca", "4c", 0, 0.4032, 0.25], ["In", "8f", 0, 0.1979, 0.0069], ["Ga", "4c", 0, 0.6088, 0.25], ["Sn", "4a", 0, 0, 0]], "relaxed_in": "r²SCAN", "starting_structure": "a calculated one from the Alexandria database"}, "ground_state": {"method": "r²SCAN", "program": "dft", "energy_above_hull_meV_per_atom": 106, "magnetic_order": "none"}, "notes_on_the_results": {"notes": ["By Löwdin's projections, Sn's valence shell holds 1.46 s and 2.58 p electrons, of which the p orbital along the axis of Vzz holds 0.73 electrons, and the two across it 0.93 each on average. These counts move charge from anions to cations, so they compare only between sites with like neighbours, and to about 0.03 electron. In our tests an imbalance of under 0.2 electron followed the gradient poorly. In a few test crystals an s electron was worth about +3.6 mm/s of shift, and a p electron −0.4."]}, "run_times": {"this_property": ["r²SCAN single point with electric field gradients, 2 runs (10 atoms): 10 s (756 k-points) and 15 s (1,600 k-points) on 16 vCPUs (AMD EPYC).", "r²SCAN single point (10 atoms, 420 k-points): 50 s on 4 vCPUs (Intel Xeon).", "Together these used 10 vCPU-minutes."]}}